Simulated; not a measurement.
{"formula": "InAlRuO6", "space_group": "P-31c", "property": "magnetic moments under pressure", "method": {"name": "r²SCAN, from cells of slightly less and more volume with the shape and atoms relaxed, at 0 K", "program": "dft", "known_error": "In our tests of r²SCAN on three strongly magnetic metals, the net moment's fall with pressure was within 12% of the measured one in two of them, but three times too small in YFe₂, and in 29 crystals whose d ln m/d ln V was 1 or more, another meta-GGA found no magnetic order in half, and typically differed by a factor of two in the rest."}, "notes": ["The remaining notes are on the crystal's structure and ground state.", "Without a U, r²SCAN can turn an insulating oxide or halide with moments into a metal.", "r²SCAN can give a metal moments that are too large, or that the real one lacks, and can choose the wrong order."], "caution": "The crystal's structure or ground state is in some doubt; see the notes after the results.", "structure": {"cell": {"a": 4.969, "c": 9.088}, "sites": [["In", "2b", 0, 0, 0], ["Al", "2c", "1/3", "2/3", 0.25], ["Ru", "2d", "2/3", "1/3", 0.25], ["O", "12i", 0.0039, 0.3612, 0.137]], "relaxed_in": "r²SCAN", "starting_structure": "a calculated one from the Alexandria database"}, "values": {"log_moment_slope_with_log_volume": 0.06, "hydrostatic_bulk_modulus_GPa": 177}, "ground_state": {"method": "r²SCAN", "program": "dft", "energy_above_hull_meV_per_atom": 50, "magnetic_order": "ferromagnetic"}, "notes_on_the_results": {"notes": ["With 2% less and more volume (steps of 0.02 in ln V), and the shape and atoms relaxed, in the same magnetic order, the pressure changes by +3.69 and −3.38 GPa, which is a bulk modulus of 177 GPa. Each 1% of volume changes a by 0.23% and c by 0.55%.", "The integral of the spin density's size, which is 0.23 μB per atom, changes by −0.13% when squeezed and by +0.12% when stretched, so d ln m/d ln V is 0.06. The net moment doesn't change.", "The remaining notes are on the crystal's structure and ground state.", "The Ru ions lie on a symmetry axis and, by a rough count from the net moment, may have their d level partly filled. Uniform strains that split it led to no clearly lower state, but no run started from a Jahn–Teller distortion that alternates from ion to ion. So r²SCAN could have missed a gap that needs such a distortion, or an order of the orbitals or charges.", "The ground state leaves out spin–orbit coupling, which is strong on Ru, and can change or remove the moments, and with them the order and any gap."]}, "run_times": {"this_property": ["r²SCAN relaxation in a fixed cell, 5 runs (18 atoms, 600 k-points, spin-polarised): from 17 s (1 step) to 33 s (4 steps) on 16 vCPUs (AMD EPYC), summing to 2.0 min."]}}